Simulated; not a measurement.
{"formula": "Tb4PtGa12", "space_group": "Im-3m", "property": "orbital make-up of the electronic states", "method": {"name": "r²SCAN, with Löwdin's projections of the states", "program": "our DFT code", "known_error": "In our tests on 61 crystals, our DFT code and VASP agreed within 0.05 eV on a centre and 1 point on a share nine times in ten, but another choice of orbitals often changes a share by 10 to 60% of itself, and typically moves a centre by 0.1 eV, or by 0.3 for an early metal's d and 0.7 for a metal's p."}, "notes": ["Our DFT code projects the states on free atoms' orbitals, made orthogonal by Löwdin's method, and our own script averages over energy, so counts and shares are approximate.", "A shell's centre is the mean energy of the middle 80% of its filled states, over all its element's atoms, and its marks are the means around their 10% and 90% points. Its count includes its share of the bonds, so a formally empty shell has one too.", "Energies are from the Fermi level, and states are counted down to −12 eV, or −17 for Tb 5d, Ga 4s and Ga 4p. A shell may have gaps between its marks, so its centre is a mean and needn't be a level. Weight in a distant band can pull a mark far out, and the centre too.", "Densities of states are of both spins, and are converged to about 5%, except beside narrow peaks and in dips. Those at the Fermi level are averaged over about 0.1 eV, so beside a steep edge they take in its tail.", "The rest of the states lies in shells that aren't named, such as most elements' outer s, or in no orbital, as between the atoms. Most metals' empty p shells aren't projected on, so their neighbours' counts and shares take in part of that weight.", "The d shell of Tb is wide enough to take in part of the neighbours' states, so its weight in the filled states and at the Fermi level can be too high.", "These states are calculated without spin–orbit coupling, which would split Pt 5d.", "The remaining notes are on the crystal's structure and ground state.", "Tb is calculated as trivalent, with its 4f electrons held in the core, so their moment and levels are left out. Its PAW file is pslibrary's, regenerated with an added f projector that was set by agreement with VASP.", "The ground state's values with spin–orbit coupling are our DFT code's without it, plus the changes that VASP finds in r²SCAN, since our DFT code can't add it with our PAW files that hold 4f electrons in the core."], "values": {"filled_shells": {"Tb 5d": {"electrons_per_atom": 2.4, "centre_eV": -2.83, "lower_mark_eV": -7.1, "upper_mark_eV": -0.7}, "Pt 5d": {"electrons_per_atom": 8.9, "centre_eV": -4.1, "lower_mark_eV": -5.8, "upper_mark_eV": -2.3}, "Ga 4s": {"electrons_per_atom": 1.1, "centre_eV": -6.5, "lower_mark_eV": -9.9, "upper_mark_eV": -2.3}, "Ga 4p": {"electrons_per_atom": 2.0, "centre_eV": -3.52, "lower_mark_eV": -8.3, "upper_mark_eV": -0.9}}, "states_at_the_fermi_level_per_eV_per_atom": 0.19, "mean_states_per_eV_per_atom_in_ranges_from_the_fermi_level": {"−1.5 to 0 eV": 0.37, "−0.3 to 0 eV": 0.2, "0 to 0.3 eV": 0.26, "0 to 1.5 eV": 0.3}, "shares_at_the_fermi_level_percent": {"Ga 4p": 45, "Tb 5d": 29, "Ga 4s": 19, "Pt 5d": 3, "the rest": 4}, "states_at_the_fermi_level_per_eV_per_atom_of_its_element": {"Tb 5d": 0.24, "Pt 5d": 0.094, "Ga 4s": 0.051, "Ga 4p": 0.12}}, "structure": {"cell": {"a": 8.57}, "sites": [["Tb", "8c", 0.25, 0.25, 0.25], ["Pt", "2a", 0, 0, 0], ["Ga", "12d", 0.25, 0, 0.5], ["Ga", "12e", 0.2979, 0, 0]], "relaxed_in": "r²SCAN", "starting_structure": "a calculated one from the Materials Project"}, "ground_state": {"method": "r²SCAN", "program": "our DFT code", "energy_above_hull_meV_per_atom": 0, "magnetic_order_without_4f_moments": "none"}, "notes_on_the_results": {"notes": ["Within 1.5 eV of the Fermi level the density of states, per eV and atom and averaged over about 0.1 eV, is highest (0.64) at the lower end of that range. Within 1.5 eV of the Fermi level it is lowest (0.16) at −0.05 eV."]}, "run_times": {"this_property": ["Our DFT code, r²SCAN single point with density of states (17 atoms, 6×6×6 k-mesh, 11×11×11 k-mesh for the density of states): 21 s on 16 vCPUs (AMD EPYC)."]}}